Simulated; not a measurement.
{"formula": "LaRhCu2", "space_group": "Pmmn", "property": "orbital make-up of the electronic states", "method": {"name": "r²SCAN, with Löwdin's projections of the states", "program": "our DFT code", "known_error": "In our tests on 61 crystals, our DFT code and VASP agreed within 0.05 eV on a centre and 1 point on a share nine times in ten, but another choice of orbitals often changes a share by 10 to 60% of itself, and typically moves a centre by 0.1 eV, or by 0.3 for an early metal's d and 0.7 for a metal's p."}, "notes": ["Our DFT code projects the states on free atoms' orbitals, made orthogonal by Löwdin's method, and our own script averages over energy, so counts and shares are approximate.", "A shell's centre is the mean energy of the middle 80% of its filled states, over all its element's atoms, and its marks are the means around their 10% and 90% points. Its count includes its share of the bonds, so a formally empty shell has one too.", "Energies are from the Fermi level, and states are counted down to −12 eV, or −17 for La 5d. A shell may have gaps between its marks, so its centre is a mean and needn't be a level. Weight in a distant band can pull a mark far out, and the centre too.", "Densities of states are of both spins, and are converged to about 5%, except beside narrow peaks and in dips. Those at the Fermi level are averaged over about 0.1 eV, so beside a steep edge they take in its tail.", "The rest of the states lies in shells that aren't named, such as most elements' outer s, or in no orbital, as between the atoms. Most metals' empty p shells aren't projected on, so their neighbours' counts and shares take in part of that weight.", "The d shell of La is wide enough to take in part of the neighbours' states, so its weight in the filled states and at the Fermi level can be too high.", "The f shell of La is empty in the free atom, so its count is mixed in from other states, and its weight in the filled states and at the Fermi level depends much on the projection."], "structure": {"origin_choice": 2, "cell": {"a": 4.391, "b": 5.353, "c": 6.062}, "sites": [["La", "2a", 0.25, 0.25, 0.1159], ["Rh", "2b", 0.25, 0.75, 0.2532], ["Cu", "4e", 0.25, 0.0208, 0.6054]], "relaxed_in": "r²SCAN", "starting_structure": "a calculated one from the Alexandria database"}, "values": {"filled_shells": {"La 5d": {"electrons_per_atom": 2.3, "centre_eV": -2.51, "lower_mark_eV": -4.8, "upper_mark_eV": -0.5}, "La 4f": {"electrons_per_atom": 0.2, "centre_eV": -2.01, "lower_mark_eV": -3.9, "upper_mark_eV": -0.5}, "Rh 4d": {"electrons_per_atom": 8.5, "centre_eV": -2.49, "lower_mark_eV": -4.2, "upper_mark_eV": -1.2}, "Cu 3d": {"electrons_per_atom": 9.7, "centre_eV": -2.95, "lower_mark_eV": -4.0, "upper_mark_eV": -1.8}}, "states_at_the_fermi_level_per_eV_per_atom": 0.43, "mean_states_per_eV_per_atom_in_ranges_from_the_fermi_level": {"−1.5 to 0 eV": 0.68, "−0.3 to 0 eV": 0.37, "0 to 0.3 eV": 0.52, "0 to 1.5 eV": 0.54}, "shares_at_the_fermi_level_percent": {"La 5d": 36, "Rh 4d": 17, "Cu 3d": 10, "La 4f": 4, "the rest": 34}, "states_at_the_fermi_level_per_eV_per_atom_of_its_element": {"La 5d": 0.62, "La 4f": 0.065, "Rh 4d": 0.29, "Cu 3d": 0.091}}, "ground_state": {"method": "r²SCAN", "program": "our DFT code", "energy_above_hull_meV_per_atom": 99, "magnetic_order": "none"}, "notes_on_the_results": {"notes": ["Within 1.5 eV of the Fermi level the density of states, per eV and atom and averaged over about 0.1 eV, is highest (2.02) at the lower end of that range. Within 1.5 eV of the Fermi level it is lowest (0.37) at −0.15 eV."]}, "run_times": {"this_property": ["Our DFT code, r²SCAN single point with density of states (8 atoms, 336 k-points, 1,980-point k-mesh for the density of states): 28 s on 16 vCPUs (AMD EPYC)."]}}